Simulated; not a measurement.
{"formula": "Ga7BN8", "space_group": "Cm", "property": "point defect", "of": {"defect": "N vacancy", "site": ["N", "4b", 0.0777, 0.2775, 0.5267]}, "method": {"name": "HSE06 supercell at one k-point, with the atoms relaxed from where r²SCAN left them after a search in PBEsol, and corrected for its size, with r²SCAN's changes of energy in a larger supercell of 128 atoms", "program": "VASP 6.6.1, with our DFT code for the band gap and the permittivities, and pydefect 0.10.1 for the correction", "known_error": "Seven anion vacancies' levels were 0.5 eV from measured ones on average; those tests had no larger supercell and no relaxation in the hybrid."}, "notes": ["An element's sites are numbered in the order in which the structure lists them.", "The remaining notes are on the crystal's structure and ground state.", "The gap in r²SCAN is typically 20 to 30% too narrow, by our tests."], "caution": "Some of these results are doubtful; see the notes after them.", "structure": {"cell": {"a": 10.127, "b": 6.215, "c": 7.377, "beta": 133.1}, "sites": [["Ga", "2a", 0, 0, 0], ["Ga", "2a", 0.0972, 0, 0.6761], ["Ga", "2a", 0.5184, 0, 0.0025], ["Ga", "4b", 0.2661, 0.2506, 0.5136], ["Ga", "4b", 0.3446, 0.2446, 0.1737], ["B", "2a", 0.5934, 0, 0.6744], ["N", "2a", 0.3287, 0, 0.0038], ["N", "2a", 0.4301, 0, 0.6711], ["N", "2a", 0.792, 0, 0.9683], ["N", "2a", 0.9101, 0, 0.6752], ["N", "4b", 0.0777, 0.2775, 0.5267], ["N", "4b", 0.1548, 0.2452, 0.1754]], "relaxed_in": "r²SCAN", "starting_structure": "an ordered model of a disordered alloy, made by putting other elements into a structure from the Materials Project or the Crystallography Open Database and relaxing it with the learned potential PET-OMat"}, "values": {"host_band_gap_eV": 3.43, "stable_charges": [2, 1, 0], "further_charges_may_be_stable": true, "transition_levels": [{"charges": "+2/+1", "above_valence_band_eV": 0.36, "below_conduction_band_eV": 3.06}, {"charges": "+1/0", "above_valence_band_eV": null, "below_conduction_band_eV": null}], "capture_of_a_carrier": {"charge_before": 2, "captures": "electron", "zero_phonon_line_eV": 3.06, "relaxation_energy_eV": 0.99, "mean_phonon_energy_meV": 46, "huang_rhys_factor": 21.7, "classical_barrier_to_nonradiative_capture_eV": 1.08, "emission_peak_if_radiative_eV": 2.07, "emission_width_at_300_K_eV": 0.6}}, "ground_state": {"method": "r²SCAN", "program": "our DFT code", "energy_above_hull_meV_per_atom": 136, "magnetic_order": "none"}, "notes_on_the_results": {"notes": ["Charges from +3 to −1 were calculated, in a supercell of 64 atoms whose images lie 9.6 Å apart. There, at one mean-value k-point, away from Γ, VASP relaxed 31 defect structures with PBEsol, and then, with r²SCAN, the best at each charge that the defect held. A relaxation stops, often at its first step in the second functional, once it is predicted to gain under 4 meV more in the first or 8 meV in the second, and that gain is counted. One that runs out of steps may have up to 50 meV left. The size correction (after Kumagai and Oba) uses a static permittivity of 10.2 to 10.7 by axis. Each of three sites of N had its own search through the charges. The numbers here are for the site N5, on which the defect costs least in r²SCAN, to within 0.1 eV, in mid-gap. Of the six sites that N has, only three were calculated.", "VASP then relaxed the perfect cell and five of the defect's structures in HSE06, on the same lattice. The perfect cell's atoms moved by up to 0.01 Å, which gained 0.00 eV, and the defect's structures were given the same moves beforehand. The valence-band top is the perfect cell's highest level, moved by r²SCAN's step from its k-point to the true top. The gap of 3.43 eV is HSE06's by our DFT code on r²SCAN's structure, plus the 0.03 eV by which relaxing widened it at the cell's k-point.", "With r²SCAN, VASP also relaxed the states that are stable or nearly so in a larger supercell, of 128 atoms whose images lie 11.9 Å apart, and corrected them likewise. That changed their energies by +0.22 eV at +2, +0.20 eV at +1, +0.27 eV at 0 and +0.41 eV at −1. HSE06 wasn't run in that cell, and its energies at those charges are given the same changes.", "As the Fermi level rises through the gap, the defect's charge goes from +2 to +1, then 0. (+2/+1) lies 0.36 eV above the valence-band top and 3.06 eV below the conduction-band bottom. (+1/0) isn't settled: at a charge of 0, the study in r²SCAN, with self-interaction taken out, traps its electron, and the hybrid binds it less than that study does, and by under 0.6 eV if at all, starting from a structure from that study. It isn't known whether the defect can turn negative.", "Counting from the valence-band top, the study from r²SCAN's energies, in HSE06's gap of 3.40 eV on r²SCAN's structure, has (+2/+1) at 0.28 eV; (+1/0) at 2.95 eV. That study's energy at a charge of 0 isn't plain r²SCAN's, whose self-interaction tends to spread a carrier. The trapped electron's energy is taken from its orbital, as calculated in the same structure without that carrier. Not all of that study's levels are settled.", "At a charge of +2, with one unpaired electron and 42% of the atoms' spin on three Ga, its nearest B (at first 1.70 Å away) moves about 0.55 Å outwards, and its 3 nearest Ga (at first 1.99 Å away) move about 0.2 Å outwards. At a charge of +1, its nearest B (at first 1.70 Å away) moves about 0.55 Å outwards, and its 3 nearest Ga (at first 1.99 Å away) move by under 0.05 Å on average.", "The defect's own relaxation in HSE06 gained 0.02 eV at +2, 0.01 eV at +1 and 0.01 eV at −1. With self-interaction taken out, the study in r²SCAN traps an electron 0.44 eV from the conduction-band bottom, at a charge of 0. Methods can differ by half an eV or more on such a carrier, even on one structure.", "At a charge of +2 the defect can capture an electron from the conduction-band bottom, which frees 3.06 eV. The atoms then move, by 3.6 amu^½ Å in mass-weighted distance, and give 0.99 eV to phonons, so the emission peaks at 2.07 eV. Of that relaxation, 0.16 eV is the correction for the cell's size, mostly for the ions' polarisation beyond it. The motion and its forces are only those within the cell. By the forces that set off that motion, the phonons' mean energy is 46 meV, and so the Huang–Rhys factor is 22. That makes the band 0.50 eV wide at half its height in the cold, and 0.60 eV at 300 K. The two states' parabolas cross 1.1 eV up, which is the classical barrier to capture without light. Any error in HSE06's gap passes into these energies. Stiff modes rule the phonons' mean energy, so the Huang–Rhys factor is a lower bound. In our one test, HSE06 put the emission of C in GaN 0.6 eV too low.", "The levels on the other sites are only for information, and are from r²SCAN's energies in the first supercell, counted from HSE06's valence-band top. On N2 it costs 0.30 eV more in mid-gap, and has (+3/+1) at 0.33 eV; (+1/0) shallow, about 0.029 eV from the conduction-band bottom by a hydrogen-like model. On N6 it costs 0.94 eV more in mid-gap, and has (+1/0) at 2.67 eV; (0/−1) at 2.92 eV. Another site is within 0.1 eV of the cheapest somewhere in the gap, and its donor level may differ from the reported site's by over 0.25 eV, so the real crystal may have both sites' levels.", "These further numbers aren't settled. A state at a charge of 0 isn't counted, since a carrier is bound less than in r²SCAN with its self-interaction taken out. If it is counted, then by HSE06's own states, at +2, +1, 0 and −1, (+1/0) lies 0.22 eV below the conduction-band bottom.", "No starting structure put a second electron into the first one's distortion, so a state with two may lie lower than any here, which would deepen its level or add one.", "HSE06 often makes so wide a gap too narrow, by a few tenths of an eV or, in the widest, by over 2 eV, so levels may lie further from one edge or both than is given, and one just inside the true gap may be missed."]}, "run_times": {"this_property": ["Our DFT code, r²SCAN single point (16 atoms, 63 k-points): 9 s on 4 vCPUs (AMD EPYC 9R45).", "Our DFT code, HSE06 single point with band energies (16 atoms, 63 k-points, bands at 2 k-points): 90 s on 16 vCPUs (AMD EPYC).", "Our DFT code, r²SCAN single point with band energies (16 atoms, 108 k-points, bands at 4 k-points): 35 s on 4 vCPUs (Intel Xeon).", "Our DFT code, r²SCAN DFPT Γ-point phonons, permittivity and Born charges with their ground state (16 atoms, 100 k-points, further k-points of its own for the field's response): 64 s on 16 vCPUs (AMD EPYC).", "pydefect, finite-size charge corrections, 47 runs: 2 to 3 s each on 4 vCPUs, summing to 96 s.", "Its runs, timed or not, include those on the perfect crystal, and the semilocal search for the defect's structures."]}}